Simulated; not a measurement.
{"formula": "Tb3Fe5O12", "space_group": "Ia-3d", "property": "relaxed structure and ground state", "method": {"name": "PBE+U (U = 3.5 eV on Fe)", "program": "our DFT code", "in_general": "The crystal is relaxed with density functional theory in our DFT code, a plane-wave PAW code, using PBE+U, with spin. That is PBE, a GGA functional, with Dudarev's U of 2.4 eV on V, 2.8 eV on Cr, 3.9 eV on Mn, 3.5 eV on Fe, 3.32 eV on Co, 6.2 eV on Ni, 4.38 eV on Mo and 6.2 eV on W. DFT starts from a learned potential's guess (PET-MAD or PET-OMat) where that lies near the starting structure, and from the starting structure too where the guess goes far. A few collinear magnetic orders are tried wherever a moment survives, and the relaxation keeps the starting symmetry unless such an order, or an order of the orbitals, lowers it. All this is at 0 K, for perfectly ordered crystals, without zero-point energy, spin–orbit coupling or long-range dispersion forces. Each U acts on the metal's d orbitals, made orthogonal to its neighbours' orbitals. The values are those that Wang et al. use (2021, Sci. Rep. 11, 15496), but we refitted V's, Cr's and Fe's to measured enthalpies, since theirs act on other orbitals and are too strong on these. With a U the d electrons can settle in several states, so our DFT code searches for the lowest within the cell. Where its orbitals have less symmetry than the crystal, the atoms are free to follow.", "caveats": ["Holding 4f in the core leaves false steps in formation energy. Beyond La's own error against measurement, our sesquioxides in plain PBE are bound too weakly by 0.5 eV for each Pr, 0.3 for Nd and 0.2 for Sm or Lu, while Gd to Tm lie within 0.1.", "The steps are smaller in halides and alloys. The energy above competing phases mostly cancels these steps. A frozen 4f shell overstates the lanthanides' contraction. In our r²SCAN tests against measured cells, insulators' volumes were typically 2% too large with Pr or Nd and 1 to 2% too small with Dy to Tm, against 0.5% too large with Y, La or Lu.", "The reference energies of O₂, F₂, Cl₂ and each metal with a U, and most values of U, were fitted to measured formation enthalpies, which may have included this crystal's.", "Our PAW files hold the 4f electrons of Tb in the core, as those of a trivalent ion, so its 4f moments and levels are left out unless a method treats that shell by name."]}, "notes": ["Tb is calculated as trivalent, with its 4f electrons held in the core, so their moment and levels are left out. Its PAW file is pslibrary's, regenerated by Quantum ESPRESSO 7.5's atomic code with an added f projector that was set by agreement with VASP."], "structure": {"cell": {"a": 12.526}, "sites": [["Tb", "24c", 0.125, 0, 0.25], ["Fe", "16a", 0, 0, 0], ["Fe", "24d", 0.375, 0, 0.25], ["O", "96h", 0.0268, 0.0566, 0.6508]], "relaxed_in": "PBE+U (U = 3.5 eV on Fe)", "starting_structure": "a measured one from the Crystallography Open Database", "before_relaxation": {"space_group": "Ia-3d", "cell": {"a": 12.435}, "sites": [["Tb", "24c", 0.125, 0, 0.25], ["Fe", "16a", 0, 0, 0], ["Fe", "24d", 0.375, 0, 0.25], ["O", "96h", 0.0271, 0.0562, 0.6495]]}}, "values": {"volume_Å3_per_atom": 12.28, "density_g_per_cm3": 6.41, "formation_energy_eV_per_atom": -2.525, "band_gap_eV": 1.71, "least_direct_gap_eV": 1.84, "magnetic_order_without_4f_moments": "ferrimagnetic", "net_spin_moment_without_4f_moments_μB_per_formula_unit": 5.0, "largest_atomic_spin_moment_without_4f_moments_μB": 3.87}, "measured": ["Measured at an unlisted temperature: a = 12.435 Å (Izvestiya Akademii Nauk SSSR, Neorganicheskie Materialy 9, 809, 1973; COD 1525935). The relaxed volume is 2.2% larger. In the measured cell, the relaxed fractional coordinates put every atom within 0.02 Å of its measured place."], "notes_on_the_results": {"notes": ["Relaxed Tb₃Fe₅O₁₂: space group Ia-3d, 80 atoms in the primitive cell, 12.28 Å³ per atom, 6.41 g/cm³", "Neighbours: Tb has 8 O (4 at 2.38 and 4 at 2.47 Å). Fe1 has 6 O at 2.05 Å [FeO₆ octahedron, angles 84 to 96°]. Fe2 has 4 O at 1.89 Å [FeO₄ tetrahedron, angles 99 to 115°]. O has 2 Fe at 1.89 and 2.05 Å (126° apart) and 2 Tb at 2.38 and 2.47 Å. The shortest Tb–Fe distance is 3.13 Å, Fe–Fe 3.50 Å and Tb–Tb 3.84 Å.", "Formation energy: −2.525 eV per atom, from hcp Tb (space group P6_3/mmc), Fe's fitted energy and O₂'s fitted energy.", "Holding 4f in the core leaves false steps in formation energy. Beyond La's own error against measurement, our sesquioxides in plain PBE are bound too weakly by 0.5 eV for each Pr, 0.3 for Nd and 0.2 for Sm or Lu, while Gd to Tm lie within 0.1. The steps are smaller in halides and alloys. The energy above competing phases mostly cancels these steps. A frozen 4f shell overstates the lanthanides' contraction. In our r²SCAN tests against measured cells, insulators' volumes were typically 2% too large with Pr or Nd and 1 to 2% too small with Dy to Tm, against 0.5% too large with Y, La or Lu.", "Magnetism: ferrimagnetic, with a net moment of 5.00 μB per formula unit (μ₀M = 0.237 T). Spins are opposed in all of the Fe1–Fe2 pairs at 3.50 Å and in none of the Fe2–Fe2 pairs at 3.84 Å. The moments within atomic spheres, whose radii are about 0.4 of each atom's shortest bond and so grow with it, are Fe1 −3.87, Fe2 3.62, O 0.07 μB. Tb's 4f moment is left out, since its 4f electrons are held in the core.", "This is the lowest state found from 79 collinear starts. On the structure relaxed from parallel spins, rougher runs with fewer k-points give the states these energies in meV per Fe, by the share of pairs that are opposed: this order (all of Fe1–Fe2 at 3.51 Å, none of Fe2–Fe2 at 3.85 Å and none of Fe1–Fe1 at 5.44 Å), −222; 5/6 of Fe1–Fe2 at 3.51 Å, 1/4 of Fe2–Fe2 at 3.85 Å and 1/4 of Fe1–Fe1 at 5.44 Å, −194; 3/4 of Fe1–Fe2 at 3.51 Å, half of Fe2–Fe2 at 3.85 Å and 5/8 of Fe1–Fe1 at 5.44 Å, −183; parallel, 0. With each relaxed and with the full k-points, this state lies 230 meV per Fe below parallel spins. The list leaves out further states, from −180 up.", "Occupations of the d shells' natural orbitals, out of 1 for each spin, with U = 3.5 eV on Fe: Fe1, majority 1.00 × 3, 0.98 × 2 and minority 0.30 × 2, 0.09 × 3; Fe2, majority 1.00 × 2, 0.99 × 3 and minority 0.25 × 2, 0.20, 0.15, 0.13.", "Band gap (PBE+U): 1.71 eV, from the top of the valence bands at Γ in the majority spin to the bottom of the conduction bands at Γ in the other. The least direct gap within one spin is 1.84 eV, at Γ."]}, "run_times": {"this_calculation": ["The learned potential PET-OMat, first guess at the structure, which DFT may not use (80 atoms): 15 s on 4 vCPUs (AMD EPYC).", "Our DFT code, PBE+U single point, 77 runs (spin-polarised): from 25 s (80 atoms, 2×2×2 k-mesh, light settings) to 4.6 min (160 atoms, 4 k-points, light settings) on 16 vCPUs, summing to 87 min.", "Our DFT code, PBE+U single point, 6 runs (80 atoms, 2×2×2 k-mesh, light settings): from 2.1 min to 4.2 min (spin-polarised) on 4 vCPUs (Intel Xeon), summing to 21 min.", "Our DFT code, PBE+U relaxation, 2 runs (80 atoms, 3×3×3 k-mesh, spin-polarised, 5 steps): 3.2 to 3.7 min each on 16 vCPUs.", "Our DFT code, PBE+U single point with band energies, 2 runs (80 atoms, 4×4×4 k-mesh, spin-polarised): 2.8 min (bands at 2 k-points) and 3.8 min (bands at 8 k-points) on 16 vCPUs (Intel Xeon).", "Together these used 28 vCPU-hours."]}}